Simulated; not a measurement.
{"formula": "Ba2CuAu6Ga", "space_group": "R-3m", "property": "plasma frequency and Fermi velocity", "method": {"name": "r²SCAN", "program": "The DFT code and BoltzTraP2 26.3.1", "known_error": "In our tests on 28 metals, its plasma frequencies missed the measured ones by 13% in the median and were mostly too high, most of all in the magnets Fe and FeSn, at 1.7 and 2.6 times the measured."}, "notes": ["BoltzTraP2 interpolated the bands from 1834 irreducible k-points. The sums over the Fermi surface are at 300 K, without spin–orbit coupling. The plasma frequency is Drude's, unscreened. All electrons are taken to have one mean free path λ, which isn't calculated. Correlations that make electrons heavier are left out."], "structure": {"cell": {"a": 6.858, "c": 17.715}, "sites": [["Ba", "6c", 0, 0, 0.2812], ["Cu", "3a", 0, 0, 0], ["Au", "18h", 0.1396, 0.8604, 0.1086], ["Ga", "3b", 0, 0, 0.5]], "relaxed_in": "r²SCAN", "starting_structure": "a calculated one from the Alexandria database"}, "values": {"plasma_frequency_eV": 4.17, "rms_fermi_velocity_1e5_m_per_s": 6.64, "resistivity_times_mean_free_path_1e-16_ohm_m2": 19.7, "lowest_plasma_frequency_eV": 3.26, "highest_plasma_frequency_eV": 4.56, "resistivity_times_mean_free_path_along_best_axis_1e-16_ohm_m2": 16.8, "resistivity_times_mean_free_path_along_worst_axis_1e-16_ohm_m2": 30.5}, "ground_state": {"method": "r²SCAN", "program": "dft", "energy_above_hull_meV_per_atom": 47, "magnetic_order": "none"}, "notes_on_the_results": {"notes": ["The plasma frequency is 4.56 eV in the ab plane and 3.26 along c, with a root mean square of 4.17. On their own k-mesh, these sums have 0.36 states per eV and atom at the Fermi level.", "The resistivity times λ is 16.8 × 10⁻¹⁶ Ω m² in the ab plane and 30.5 along c, with a harmonic mean of 19.7."]}, "run_times": {"this_property": ["r²SCAN single point with band energies (10 atoms, 6×6×6 k-mesh, bands at 44 k-points): 24 s on 4 vCPUs (AMD EPYC).", "r²SCAN single point with band energies, 9 runs (10 atoms, 6×6×6 k-mesh): from 15 s (bands at 264 k-points) to 31 s (bands at 320 k-points) on 16 vCPUs (AMD EPYC), summing to 4.0 min.", "BoltzTraP2, band interpolation and Boltzmann transport, 5 runs (10 atoms): from 5 s (5 bands, 44 irreducible k-points) to 20 s (6 bands, 1,834 irreducible k-points) on 4 vCPUs (Intel Xeon), summing to 43 s.", "Together these used 68 vCPU-minutes."]}}